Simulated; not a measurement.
{"formula": "Pd2ZrGa", "space_group": "Fm-3m", "property": "relaxed structure and ground state", "method": {"name": "vdW-DF-cx", "program": "VASP 6.6.1", "in_general": "The crystal is relaxed with density functional theory in VASP, a plane-wave PAW code, using vdW-DF-cx, a nonlocal van der Waals functional, with spin. DFT starts from a learned potential's guess (PET-MAD or PET-OMat) where that lies near the starting structure, and from the starting structure too where the guess goes far. A few collinear magnetic orders are tried wherever a moment survives, and the relaxation keeps the starting symmetry unless such an order lowers it. All this is at 0 K, for perfectly ordered crystals, without zero-point energy, spin–orbit coupling or a Hubbard U. VASP gives the energies, forces and stresses, and our own optimiser moves the atoms and the cell, with the stress corrected for the finite cutoff."}, "values": {"volume_Å3_per_atom": 16.26, "density_g_per_cm3": 9.55, "formation_energy_eV_per_atom": -0.748, "band_gap_eV": 0.0, "magnetic_order": "none"}, "structure": {"cell": {"a": 6.383}, "sites": [["Pd", "8c", 0.25, 0.25, 0.25], ["Zr", "4a", 0, 0, 0], ["Ga", "4b", 0.5, 0.5, 0.5]], "relaxed_in": "vdW-DF-cx", "starting_structure": "a calculated one from the Materials Cloud three-dimensional crystals database, as copied in the data set Massive Atomic Diversity", "before_relaxation": {"space_group": "Fm-3m", "cell": {"a": 6.366}, "sites": [["Pd", "8c", 0.25, 0.25, 0.25], ["Zr", "4a", 0, 0, 0], ["Ga", "4b", 0.5, 0.5, 0.5]]}}, "notes_on_the_results": {"notes": ["Relaxed Pd₂ZrGa: space group Fm-3m, 4 atoms in the primitive cell, 16.26 Å³ per atom, 9.55 g/cm³", "Neighbours: Pd has 4 Ga at 2.76 Å, 4 Zr at 2.76 Å and 6 Pd at 3.19 Å. Zr has 8 Pd at 2.76 Å and 6 Ga at 3.19 Å. Ga has 8 Pd at 2.76 Å and 6 Zr at 3.19 Å.", "Formation energy: −0.748 eV per atom, from fcc Pd (space group Fm-3m), hcp Zr (space group P6_3/mmc) and α-Ga (space group Cmce).", "Magnetism: no moments. No lower state came from starting with parallel spins.", "Band gap (vdW-DF-cx): none, so it is a metal. The density of states at the Fermi level, averaged over about 0.1 eV, is 0.69 per eV per atom."]}, "run_times": {"this_calculation": ["VASP, vdW-DF-cx single point, 3 runs (4 atoms, light settings): from 22 s (4×4×4 k-mesh, spin-polarised) to 40 s (7×7×7 k-mesh, spin-polarised) on 16 vCPUs, summing to 91 s.", "The learned potential PET-OMat, finite-difference Hessian to precondition DFT's relaxation, 2 runs (4 atoms): 13 s each on 4 vCPUs (Intel Xeon).", "VASP, vdW-DF-cx relaxation, 2 runs (4 atoms): 48 s (7×7×7 k-mesh, 2 steps) and 2.2 min (12×12×12 k-mesh, 3 steps) on 16 vCPUs (AMD EPYC).", "VASP, vdW-DF-cx single point with band energies (4 atoms, 9×9×9 k-mesh, bands at 72 k-points): 46 s on 16 vCPUs (AMD EPYC).", "Together these used 86 vCPU-minutes."]}}